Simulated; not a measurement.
{"material": "amorphous Ge₀.₇Si₀.₃O₂ on 4H-SiC", "family": "amorphous insulators on GaN and silicon carbide", "design": {"channel": "4H-SiC", "host": "Ge", "guest": "Si", "share": 0.3, "nitrogen": 0}, "what": "one periodic stack of amorphous Ge₀.₇Si₀.₃O₂ and 4H-SiC(0001), with two interfaces", "formula": "C120Ge25H24O84Si131", "method": "Quenched from the melt with the learned potential PET-MAD, and partly relaxed in r²SCAN with the channel's inner planes held. The barriers use this stack's line-up, HSE06 edges for the channel, and dielectric-dependent PBE0 edges for the vibrating glass. The channel is two mirrored halves, whose backs are capped with hydrogen and face each other across a gap.", "check_against_measurements": {"summary": "Barriers for holes were compared with 18 photoemission values from three groups, mostly of simple oxides on GaN. A change of insulator within one group's values was 0.63 eV off, against 1.03 eV for predicting no change, but among the metal oxides alone it was hardly better than predicting no change. Barriers for electrons failed the same check (1.6 eV off, no better than no change), and oxynitrides, the interface's own dipole and the other properties are unchecked.", "properties": {"barrier for holes": {"bar": "missed, with an error in a change of 0.63 eV, where 0.5 was allowed and predicting no change gives 1.03", "least_change_taken_as_resolved": "0.65 eV"}}, "failed": {"barrier for electrons": "an error in a change of 1.63 eV, against a bar of 0.50 and 1.60 for predicting no change"}}, "known_limit": "Against 12 measured cases on GaN and SiC, ten of this method's conduction edges were within about 0.8 eV, as often high as low. MgO's was about 3 eV too low, and that of an oxide of Al and Ti 1.5 eV too high. So a change in the barrier for electrons between insulators was no better than predicting none.", "caveats": ["By our own rule, a cell is partly crystallised if its cations' strongest Bragg peak is over half a perfect crystal's. Glassy ones have 0.15 to 0.4 of it, and some lie between.", "The hybrid's gaps of these glasses can miss those of real films by about 2 eV either way. Silica's is 9.9 eV against a measured 8.9 (Afanas'ev and Stesmans, 2000), and MgO's barriers on GaN are 2.3 eV for holes and 0.1 for electrons, against a measured 1.2 and 2.8 (Supardan and colleagues, 2019)."], "quench_ps": 13.8, "partly_crystallised": false, "strongest_bragg_peak_of_the_cations": 0.214, "barriers_ev": {"electrons": -0.363, "holes": 4.675}, "r2scan_gap_at_one_k_point_ev": 0.738, "largest_force_left_ev_angstrom": 0.048, "structure_from_learned_potential": {"lattice_angstrom": [[9.228, 5.328, 0.0], [-9.228, 5.328, 0.0], [0.0, 0.0, 46.929]], "sites_fractional": [["Si", 0.999, 0.5021, 0.5825], ["Si", 0.1663, 0.8357, 0.582], ["Si", 0.0025, 0.9998, 0.5851], ["Si", 0.1645, 0.3356, 0.5862], ["Si", 0.3339, 0.6699, 0.5835], ["Si", 0.3382, 0.1641, 0.5852], ["Si", 0.498, 0.4962, 0.5865], ["Si", 0.6649, 0.8397, 0.5835], ["Si", 0.4972, 0.9987, 0.5826], ["Si", 0.6672, 0.336, 0.5829], ["Si", 0.8389, 0.6719, 0.5841], ["Si", 0.8328, 0.1726, 0.585], ["C", 0.1661, 0.6677, 0.5702], ["C", 0.3326, 1.0, 0.5691], ["C", 0.1697, 0.1697, 0.5728], ["C", 0.3333, 0.5, 0.5721], ["C", 0.4983, 0.8335, 0.569], ["C", 0.5001, 0.3342, 0.571], ["C", 0.6656, 0.6676, 0.5729], ["C", 0.8368, 0.0055, 0.5718], ["C", 0.6662, 0.1675, 0.5703], ["C", 0.8331, 0.503, 0.5695], ["C", 0.0008, 0.8365, 0.5692], ["C", 0.0007, 0.3348, 0.5705], ["Si", 0.1665, 0.6668, 0.5301], ["Si", 0.3331, 0.0003, 0.5298], ["Si", 0.1672, 0.1673, 0.5315], ["Si", 0.3333, 0.4995, 0.5311], ["Si", 0.4995, 0.8331, 0.5298], ["Si", 0.4997, 0.3335, 0.5307], ["Si", 0.666, 0.6663, 0.5313], ["Si", 0.8344, 0.0015, 0.531], ["Si", 0.6668, 0.1667, 0.5303], ["Si", 0.8332, 0.5007, 0.53], ["Si", 1.0, 0.834, 0.5299], ["Si", 0.0002, 0.333, 0.5305], ["C", 0.1667, 0.5, 0.517], ["C", 0.3333, 0.8333, 0.517], ["C", 0.1667, 1.0, 0.517], ["C", 0.3333, 0.3333, 0.517], ["C", 0.5, 0.6667, 0.517], ["C", 0.5, 0.1667, 0.517], ["C", 0.6667, 0.5, 0.517], ["C", 0.8333, 0.8333, 0.517], ["C", 0.6667, 1.0, 0.517], ["C", 0.8333, 0.3333, 0.517], ["C", 0.0, 0.6667, 0.517], ["C", 0.0, 0.1667, 0.517], ["Si", 0.1667, 0.5, 0.4766], ["Si", 0.3333, 0.8333, 0.4766], ["Si", 0.1667, 1.0, 0.4766], ["Si", 0.3333, 0.3333, 0.4766], ["Si", 0.5, 0.6667, 0.4766], ["Si", 0.5, 0.1667, 0.4766], ["Si", 0.6667, 0.5, 0.4766], ["Si", 0.8333, 0.8333, 0.4766], ["Si", 0.6667, 1.0, 0.4766], ["Si", 0.8333, 0.3333, 0.4766], ["Si", 0.0, 0.6667, 0.4766], ["Si", 0.0, 0.1667, 0.4766], ["C", 0.1667, 0.6667, 0.4632], ["C", 0.3333, 0.0, 0.4632], ["C", 0.1667, 0.1667, 0.4632], ["C", 0.3333, 0.5, 0.4632], ["C", 0.5, 0.8333, 0.4632], ["C", 0.5, 0.3333, 0.4632], ["C", 0.6667, 0.6667, 0.4632], ["C", 0.8333, 0.0, 0.4632], ["C", 0.6667, 0.1667, 0.4632], ["C", 0.8333, 0.5, 0.4632], ["C", 0.0, 0.8333, 0.4632], ["C", 0.0, 0.3333, 0.4632], ["Si", 0.1667, 0.6667, 0.423], ["Si", 0.3333, 0.0, 0.423], ["Si", 0.1667, 0.1667, 0.423], ["Si", 0.3333, 0.5, 0.423], ["Si", 0.5, 0.8333, 0.423], ["Si", 0.5, 0.3333, 0.423], ["Si", 0.6667, 0.6667, 0.423], ["Si", 0.8333, 0.0, 0.423], ["Si", 0.6667, 0.1667, 0.423], ["Si", 0.8333, 0.5, 0.423], ["Si", 0.0, 0.8333, 0.423], ["Si", 0.0, 0.3333, 0.423], ["C", 1.0, 0.5, 0.4097], ["C", 0.1667, 0.8333, 0.4097], ["C", 0.0, 0.0, 0.4097], ["C", 0.1667, 0.3333, 0.4097], ["C", 0.3333, 0.6667, 0.4097], ["C", 0.3333, 0.1667, 0.4097], ["C", 0.5, 0.5, 0.4097], ["C", 0.6667, 0.8333, 0.4097], ["C", 0.5, 1.0, 0.4097], ["C", 0.6667, 0.3333, 0.4097], ["C", 0.8333, 0.6667, 0.4097], ["C", 0.8333, 0.1667, 0.4097], ["Si", 1.0, 0.5, 0.3693], ["Si", 0.1667, 0.8333, 0.3693], ["Si", 0.0, 0.0, 0.3693], ["Si", 0.1667, 0.3333, 0.3693], ["Si", 0.3333, 0.6667, 0.3693], ["Si", 0.3333, 0.1667, 0.3693], ["Si", 0.5, 0.5, 0.3693], ["Si", 0.6667, 0.8333, 0.3693], ["Si", 0.5, 1.0, 0.3693], ["Si", 0.6667, 0.3333, 0.3693], ["Si", 0.8333, 0.6667, 0.3693], ["Si", 0.8333, 0.1667, 0.3693], ["C", 0.1667, 0.6667, 0.3559], ["C", 0.3333, 0.0, 0.3559], ["C", 0.1667, 0.1667, 0.3559], ["C", 0.3333, 0.5, 0.3559], ["C", 0.5, 0.8333, 0.3559], ["C", 0.5, 0.3333, 0.3559], ["C", 0.6667, 0.6667, 0.3559], ["C", 0.8333, 0.0, 0.3559], ["C", 0.6667, 0.1667, 0.3559], ["C", 0.8333, 0.5, 0.3559], ["C", 0.0, 0.8333, 0.3559], ["C", 0.0, 0.3333, 0.3559], ["H", 0.1667, 0.6667, 0.3331], ["H", 0.3333, 0.0, 0.3331], ["H", 0.1667, 0.1667, 0.3331], ["H", 0.3333, 0.5, 0.3331], ["H", 0.5, 0.8333, 0.3331], ["H", 0.5, 0.3333, 0.3331], ["H", 0.6667, 0.6667, 0.3331], ["H", 0.8333, 0.0, 0.3331], ["H", 0.6667, 0.1667, 0.3331], ["H", 0.8333, 0.5, 0.3331], ["H", 0.0, 0.8333, 0.3331], ["H", 0.0, 0.3333, 0.3331], ["Si", 0.9966, 0.5003, 0.9995], ["Si", 0.1631, 0.8358, 0.9995], ["Si", 0.9999, 0.004, 0.0009], ["Si", 0.1682, 0.3417, 0.0003], ["Si", 0.329, 0.6665, 0.0037], ["Si", 0.3366, 0.1724, 0.9994], ["Si", 0.499, 0.504, 0.0009], ["Si", 0.6657, 0.8351, 0.0017], ["Si", 0.498, 0.9941, 0.9984], ["Si", 0.6682, 0.3347, 0.9989], ["Si", 0.8321, 0.6707, 0.9999], ["Si", 0.8336, 0.1711, 0.9995], ["C", 0.1623, 0.669, 0.0137], ["C", 0.3337, 0.0017, 0.0119], ["C", 0.1682, 0.1714, 0.0125], ["C", 0.3334, 0.5024, 0.0152], ["C", 0.4988, 0.8332, 0.0143], ["C", 0.502, 0.337, 0.0129], ["C", 0.6663, 0.6687, 0.0141], ["C", 0.8329, 0.0035, 0.0138], ["C", 0.6625, 0.1642, 0.0126], ["C", 0.8319, 0.5035, 0.0131], ["C", 0.9991, 0.8363, 0.0138], ["C", 1.0, 0.336, 0.0138], ["Si", 0.1649, 0.6668, 0.0538], ["Si", 0.3338, 0.0005, 0.0529], ["Si", 0.167, 0.1676, 0.0533], ["Si", 0.3332, 0.5, 0.0545], ["Si", 0.5004, 0.834, 0.0542], ["Si", 0.5008, 0.3339, 0.0533], ["Si", 0.6668, 0.6667, 0.0539], ["Si", 0.8334, 0.001, 0.0537], ["Si", 0.6656, 0.1659, 0.053], ["Si", 0.833, 0.5006, 0.0532], ["Si", 0.9999, 0.8335, 0.0537], ["Si", 0.9999, 0.3337, 0.0535], ["C", 0.1667, 0.5, 0.067], ["C", 0.3333, 0.8333, 0.067], ["C", 0.1667, 1.0, 0.067], ["C", 0.3333, 0.3333, 0.067], ["C", 0.5, 0.6667, 0.067], ["C", 0.5, 0.1667, 0.067], ["C", 0.6667, 0.5, 0.067], ["C", 0.8333, 0.8333, 0.067], ["C", 0.6667, 1.0, 0.067], ["C", 0.8333, 0.3333, 0.067], ["C", 0.0, 0.6667, 0.067], ["C", 0.0, 0.1667, 0.067], ["Si", 0.1667, 0.5, 0.1073], ["Si", 0.3333, 0.8333, 0.1073], ["Si", 0.1667, 1.0, 0.1073], ["Si", 0.3333, 0.3333, 0.1073], ["Si", 0.5, 0.6667, 0.1073], ["Si", 0.5, 0.1667, 0.1073], ["Si", 0.6667, 0.5, 0.1073], ["Si", 0.8333, 0.8333, 0.1073], ["Si", 0.6667, 1.0, 0.1073], ["Si", 0.8333, 0.3333, 0.1073], ["Si", 0.0, 0.6667, 0.1073], ["Si", 0.0, 0.1667, 0.1073], ["C", 0.1667, 0.6667, 0.1207], ["C", 0.3333, 0.0, 0.1207], ["C", 0.1667, 0.1667, 0.1207], ["C", 0.3333, 0.5, 0.1207], ["C", 0.5, 0.8333, 0.1207], ["C", 0.5, 0.3333, 0.1207], ["C", 0.6667, 0.6667, 0.1207], ["C", 0.8333, 0.0, 0.1207], ["C", 0.6667, 0.1667, 0.1207], ["C", 0.8333, 0.5, 0.1207], ["C", 0.0, 0.8333, 0.1207], ["C", 0.0, 0.3333, 0.1207], ["Si", 0.1667, 0.6667, 0.161], ["Si", 0.3333, 0.0, 0.161], ["Si", 0.1667, 0.1667, 0.161], ["Si", 0.3333, 0.5, 0.161], ["Si", 0.5, 0.8333, 0.161], ["Si", 0.5, 0.3333, 0.161], ["Si", 0.6667, 0.6667, 0.161], ["Si", 0.8333, 0.0, 0.161], ["Si", 0.6667, 0.1667, 0.161], ["Si", 0.8333, 0.5, 0.161], ["Si", 0.0, 0.8333, 0.161], ["Si", 0.0, 0.3333, 0.161], ["C", 1.0, 0.5, 0.1743], ["C", 0.1667, 0.8333, 0.1743], ["C", 0.0, 0.0, 0.1743], ["C", 0.1667, 0.3333, 0.1743], ["C", 0.3333, 0.6667, 0.1743], ["C", 0.3333, 0.1667, 0.1743], ["C", 0.5, 0.5, 0.1743], ["C", 0.6667, 0.8333, 0.1743], ["C", 0.5, 1.0, 0.1743], ["C", 0.6667, 0.3333, 0.1743], ["C", 0.8333, 0.6667, 0.1743], ["C", 0.8333, 0.1667, 0.1743], ["Si", 1.0, 0.5, 0.2146], ["Si", 0.1667, 0.8333, 0.2146], ["Si", 0.0, 0.0, 0.2146], ["Si", 0.1667, 0.3333, 0.2146], ["Si", 0.3333, 0.6667, 0.2146], ["Si", 0.3333, 0.1667, 0.2146], ["Si", 0.5, 0.5, 0.2146], ["Si", 0.6667, 0.8333, 0.2146], ["Si", 0.5, 1.0, 0.2146], ["Si", 0.6667, 0.3333, 0.2146], ["Si", 0.8333, 0.6667, 0.2146], ["Si", 0.8333, 0.1667, 0.2146], ["C", 0.1667, 0.6667, 0.228], ["C", 0.3333, 0.0, 0.228], ["C", 0.1667, 0.1667, 0.228], ["C", 0.3333, 0.5, 0.228], ["C", 0.5, 0.8333, 0.228], ["C", 0.5, 0.3333, 0.228], ["C", 0.6667, 0.6667, 0.228], ["C", 0.8333, 0.0, 0.228], ["C", 0.6667, 0.1667, 0.228], ["C", 0.8333, 0.5, 0.228], ["C", 0.0, 0.8333, 0.228], ["C", 0.0, 0.3333, 0.228], ["H", 0.1667, 0.6667, 0.2509], ["H", 0.3333, 0.0, 0.2509], ["H", 0.1667, 0.1667, 0.2509], ["H", 0.3333, 0.5, 0.2509], ["H", 0.5, 0.8333, 0.2509], ["H", 0.5, 0.3333, 0.2509], ["H", 0.6667, 0.6667, 0.2509], ["H", 0.8333, 0.0, 0.2509], ["H", 0.6667, 0.1667, 0.2509], ["H", 0.8333, 0.5, 0.2509], ["H", 0.0, 0.8333, 0.2509], ["H", 0.0, 0.3333, 0.2509], ["O", 0.6997, 0.7011, 0.7631], ["Ge", 0.4635, 0.4188, 0.6574], ["O", 0.7816, 0.8231, 0.6555], ["Ge", 0.6809, 0.6666, 0.8532], ["O", 0.7844, 0.5477, 0.7322], ["O", 0.6868, 0.0079, 0.6739], ["O", 0.1126, 0.8971, 0.7995], ["O", 0.5548, 0.291, 0.8502], ["O", 0.2023, 0.9976, 0.6596], ["O", 0.4899, 0.2758, 0.9084], ["O", 0.9805, 0.4877, 0.6172], ["O", 0.2747, 0.2026, 0.8669], ["O", 0.2529, 0.8428, 0.7509], ["O", 0.7053, 0.8327, 0.8649], ["Ge", 0.8874, 0.3191, 0.6933], ["O", 0.4945, 0.5179, 0.865], ["O", 0.993, 0.6051, 0.7763], ["Si", 0.3244, 0.7067, 0.6513], ["O", 0.6524, 0.8752, 0.6162], ["Ge", 0.8573, 0.4729, 0.7543], ["O", 0.6715, 0.8373, 0.9665], ["O", 0.2991, 0.0521, 0.7148], ["O", 0.0899, 0.7107, 0.8563], ["O", 0.9771, 0.2733, 0.7811], ["O", 0.9609, 0.1257, 0.8743], ["Si", 0.6123, 0.1641, 0.7761], ["Ge", 0.8739, 0.9427, 0.882], ["O", 0.1643, 0.1107, 0.7656], ["O", 0.0131, 0.7411, 0.9092], ["Si", 0.3758, 0.9889, 0.7345], ["O", 0.8319, 0.2066, 0.6199], ["O", 0.8369, 0.1853, 0.9652], ["Ge", 0.6424, 0.8591, 0.6526], ["O", 0.4899, 0.5102, 0.9662], ["O", 0.4749, 0.721, 0.664], ["O", 0.636, 0.5126, 0.6726], ["Si", 0.9794, 0.7385, 0.8752], ["O", 0.4241, 0.6571, 0.9236], ["O", 0.9969, 0.8958, 0.8672], ["Ge", 0.7807, 0.6882, 0.6757], ["O", 0.8416, 0.3337, 0.9112], ["O", 0.49, 0.4775, 0.6214], ["O", 0.328, 0.6724, 0.6177], ["O", 0.9881, 0.9949, 0.966], ["O", 0.3516, 0.6992, 0.8639], ["O", 0.5142, 0.117, 0.6667], ["Si", 0.3414, 0.6517, 0.7939], ["Ge", 0.0948, 0.1386, 0.7338], ["Ge", 0.3338, 0.5362, 0.8525], ["O", 0.7204, 0.2042, 0.7083], ["O", 0.1674, 0.8445, 0.6171], ["Ge", 0.4558, 0.3248, 0.8753], ["O", 0.4657, 0.1128, 0.7585], ["O", 0.975, 0.8204, 0.746], ["O", 0.9649, 0.4194, 0.7312], ["O", 0.1871, 0.3691, 0.9659], ["O", 0.1737, 0.5689, 0.663], ["O", 0.1961, 0.0365, 0.9185], ["Ge", 0.1206, 0.2042, 0.8541], ["O", 0.1703, 0.3863, 0.8608], ["Si", 0.8328, 0.3547, 0.6309], ["O", 0.4863, 0.9568, 0.9633], ["Si", 0.8058, 0.7098, 0.738], ["Ge", 0.16, 0.4011, 0.6561], ["O", 0.6859, 0.077, 0.7633], ["Si", 0.2546, 0.1068, 0.6865], ["O", 0.3051, 0.358, 0.9194], ["O", 0.7971, 0.9407, 0.7948], ["O", 0.3082, 0.8349, 0.9174], ["O", 0.1516, 0.3343, 0.6215], ["O", 0.6831, 0.3343, 0.9646], ["O", 0.3912, 0.2569, 0.6768], ["Ge", 0.3435, 0.4951, 0.9457], ["Ge", 0.2698, 0.7865, 0.8455], ["O", 0.9843, 0.4898, 0.9652], ["Si", 0.1738, 0.0731, 0.7986], ["Ge", 0.3697, 0.0134, 0.6411], ["Ge", 0.8295, 0.8484, 0.9516], ["O", 0.7603, 0.7518, 0.709], ["O", 0.2345, 0.5637, 0.7676], ["Ge", 0.8477, 0.0882, 0.7715], ["O", 0.9644, 0.7429, 0.67], ["O", 0.5101, 0.7588, 0.7858], ["Ge", 0.0199, 0.8417, 0.6371], ["O", 0.9081, 0.0597, 0.739], ["O", 0.3423, 0.5323, 0.8156], ["O", 0.3223, 0.8484, 0.6604], ["O", 0.8407, 0.3901, 0.6646], ["O", 0.1098, 0.1029, 0.6987], ["O", 0.8215, 0.8806, 0.9163], ["O", 0.3494, 0.1828, 0.9649], ["Ge", 0.3297, 0.2109, 0.9294], ["O", 0.3621, 0.1551, 0.6192], ["O", 0.4841, 0.961, 0.715], ["Si", 0.5903, 0.0659, 0.6896], ["Ge", 0.0906, 0.7939, 0.7686], ["O", 0.8056, 0.6224, 0.8675], ["Ge", 0.0967, 0.399, 0.7554], ["Si", 0.668, 0.772, 0.7903], ["O", 0.8684, 0.6878, 0.6182], ["Ge", 0.4543, 0.1287, 0.8309], ["O", 0.4841, 0.9888, 0.6167], ["O", 0.0183, 0.2842, 0.6801], ["O", 0.276, 0.744, 0.8095], ["O", 0.3403, 0.1586, 0.809], ["O", 0.0082, 0.986, 0.6199], ["O", 0.3652, 0.9725, 0.8522], ["Ge", 0.168, 0.8656, 0.9282], ["O", 0.3253, 0.4448, 0.6705], ["O", 0.1768, 0.3297, 0.7339], ["O", 0.6665, 0.6711, 0.8168], ["O", 0.7242, 0.3383, 0.7746], ["Ge", 0.4059, 0.795, 0.9421], ["O", 0.8299, 0.6928, 0.9648], ["O", 0.688, 0.3469, 0.6179], ["O", 0.3183, 0.6569, 0.9687], ["Ge", 0.8365, 0.3364, 0.9461], ["O", 0.1551, 0.8324, 0.9647], ["O", 0.0875, 0.1275, 0.8198], ["O", 0.5807, 0.1186, 0.8095]]}, "structure_after_r2scan": {"lattice_angstrom": [[9.228, 5.328, 0.0], [-9.228, 5.328, 0.0], [0.0, 0.0, 46.929]], "sites_fractional": [["Si", 0.9991, 0.5003, 0.5823], ["Si", 0.1666, 0.8335, 0.5816], ["Si", 0.0022, 0.9976, 0.585], ["Si", 0.1645, 0.3333, 0.5856], ["Si", 0.3341, 0.6676, 0.5833], ["Si", 0.3384, 0.1628, 0.5852], ["Si", 0.4983, 0.4944, 0.5859], ["Si", 0.6652, 0.8373, 0.5832], ["Si", 0.4978, 0.9973, 0.5824], ["Si", 0.6677, 0.3345, 0.5829], ["Si", 0.8378, 0.6693, 0.5837], ["Si", 0.8327, 0.1704, 0.5845], ["C", 0.1666, 0.6661, 0.5703], ["C", 0.3328, 0.9986, 0.5693], ["C", 0.1695, 0.1676, 0.5729], ["C", 0.3332, 0.4984, 0.572], ["C", 0.4986, 0.8319, 0.5692], ["C", 0.5002, 0.3323, 0.571], ["C", 0.6654, 0.666, 0.5727], ["C", 0.8368, 0.0036, 0.5718], ["C", 0.6659, 0.166, 0.5702], ["C", 0.8331, 0.5014, 0.5695], ["C", 0.0007, 0.8344, 0.5693], ["C", 0.0009, 0.3333, 0.5704], ["Si", 0.1665, 0.6664, 0.53], ["Si", 0.3331, 0.0001, 0.5298], ["Si", 0.1673, 0.1668, 0.5314], ["Si", 0.3333, 0.4992, 0.531], ["Si", 0.4994, 0.8328, 0.5298], ["Si", 0.4998, 0.3331, 0.5306], ["Si", 0.6659, 0.666, 0.5311], ["Si", 0.8345, 0.0013, 0.5308], ["Si", 0.6666, 0.1664, 0.5302], ["Si", 0.8332, 0.5004, 0.5299], ["Si", 0.0, 0.8337, 0.5298], ["Si", 0.0002, 0.3328, 0.5303], ["C", 0.1667, 0.5, 0.517], ["C", 0.3333, 0.8333, 0.517], ["C", 0.1667, 1.0, 0.517], ["C", 0.3333, 0.3333, 0.517], ["C", 0.5, 0.6667, 0.517], ["C", 0.5, 0.1667, 0.517], ["C", 0.6667, 0.5, 0.517], ["C", 0.8333, 0.8333, 0.517], ["C", 0.6667, 1.0, 0.517], ["C", 0.8333, 0.3333, 0.517], ["C", 0.0, 0.6667, 0.517], ["C", 0.0, 0.1667, 0.517], ["Si", 0.1667, 0.5, 0.4766], ["Si", 0.3333, 0.8333, 0.4766], ["Si", 0.1667, 1.0, 0.4766], ["Si", 0.3333, 0.3333, 0.4766], ["Si", 0.5, 0.6667, 0.4766], ["Si", 0.5, 0.1667, 0.4766], ["Si", 0.6667, 0.5, 0.4766], ["Si", 0.8333, 0.8333, 0.4766], ["Si", 0.6667, 1.0, 0.4766], ["Si", 0.8333, 0.3333, 0.4766], ["Si", 0.0, 0.6667, 0.4766], ["Si", 0.0, 0.1667, 0.4766], ["C", 0.1667, 0.6667, 0.4632], ["C", 0.3333, 0.0, 0.4632], ["C", 0.1667, 0.1667, 0.4632], ["C", 0.3333, 0.5, 0.4632], ["C", 0.5, 0.8333, 0.4632], ["C", 0.5, 0.3333, 0.4632], ["C", 0.6667, 0.6667, 0.4632], ["C", 0.8333, 0.0, 0.4632], ["C", 0.6667, 0.1667, 0.4632], ["C", 0.8333, 0.5, 0.4632], ["C", 0.0, 0.8333, 0.4632], ["C", 0.0, 0.3333, 0.4632], ["Si", 0.1667, 0.6667, 0.423], ["Si", 0.3333, 0.0, 0.423], ["Si", 0.1667, 0.1667, 0.423], ["Si", 0.3333, 0.5, 0.423], ["Si", 0.5, 0.8333, 0.423], ["Si", 0.5, 0.3333, 0.423], ["Si", 0.6667, 0.6667, 0.423], ["Si", 0.8333, 0.0, 0.423], ["Si", 0.6667, 0.1667, 0.423], ["Si", 0.8333, 0.5, 0.423], ["Si", 0.0, 0.8333, 0.423], ["Si", 0.0, 0.3333, 0.423], ["C", 1.0, 0.5, 0.4097], ["C", 0.1667, 0.8333, 0.4097], ["C", 0.0, 0.0, 0.4097], ["C", 0.1667, 0.3333, 0.4097], ["C", 0.3333, 0.6667, 0.4097], ["C", 0.3333, 0.1667, 0.4097], ["C", 0.5, 0.5, 0.4097], ["C", 0.6667, 0.8333, 0.4097], ["C", 0.5, 1.0, 0.4097], ["C", 0.6667, 0.3333, 0.4097], ["C", 0.8333, 0.6667, 0.4097], ["C", 0.8333, 0.1667, 0.4097], ["Si", 1.0, 0.5, 0.3693], ["Si", 0.1667, 0.8333, 0.3693], ["Si", 0.0, 0.0, 0.3693], ["Si", 0.1667, 0.3333, 0.3693], ["Si", 0.3333, 0.6667, 0.3693], ["Si", 0.3333, 0.1667, 0.3693], ["Si", 0.5, 0.5, 0.3693], ["Si", 0.6667, 0.8333, 0.3693], ["Si", 0.5, 1.0, 0.3693], ["Si", 0.6667, 0.3333, 0.3693], ["Si", 0.8333, 0.6667, 0.3693], ["Si", 0.8333, 0.1667, 0.3693], ["C", 0.1667, 0.6667, 0.3559], ["C", 0.3333, 0.0, 0.3559], ["C", 0.1667, 0.1667, 0.3559], ["C", 0.3333, 0.5, 0.3559], ["C", 0.5, 0.8333, 0.3559], ["C", 0.5, 0.3333, 0.3559], ["C", 0.6667, 0.6667, 0.3559], ["C", 0.8333, 0.0, 0.3559], ["C", 0.6667, 0.1667, 0.3559], ["C", 0.8333, 0.5, 0.3559], ["C", 0.0, 0.8333, 0.3559], ["C", 0.0, 0.3333, 0.3559], ["H", 0.1667, 0.6667, 0.3331], ["H", 0.3333, 0.0, 0.3331], ["H", 0.1667, 0.1667, 0.3331], ["H", 0.3333, 0.5, 0.3331], ["H", 0.5, 0.8333, 0.3331], ["H", 0.5, 0.3333, 0.3331], ["H", 0.6667, 0.6667, 0.3331], ["H", 0.8333, 0.0, 0.3331], ["H", 0.6667, 0.1667, 0.3331], ["H", 0.8333, 0.5, 0.3331], ["H", 0.0, 0.8333, 0.3331], ["H", 0.0, 0.3333, 0.3331], ["Si", 0.9966, 0.4981, 0.9994], ["Si", 0.1636, 0.8329, 0.9997], ["Si", 0.9993, 0.0014, 0.0007], ["Si", 0.168, 0.3386, 0.9999], ["Si", 0.3288, 0.6635, 0.0035], ["Si", 0.3357, 0.1686, 0.9999], ["Si", 0.4991, 0.5009, 0.0009], ["Si", 0.6655, 0.8328, 0.0014], ["Si", 0.4984, 0.992, 0.9985], ["Si", 0.6674, 0.3324, 0.999], ["Si", 0.832, 0.667, 0.0002], ["Si", 0.8331, 0.1694, 0.9989], ["C", 0.1627, 0.6666, 0.0135], ["C", 0.3336, 0.9991, 0.012], ["C", 0.1675, 0.1686, 0.0122], ["C", 0.3331, 0.4998, 0.0149], ["C", 0.4986, 0.8306, 0.014], ["C", 0.5012, 0.3342, 0.0129], ["C", 0.666, 0.6665, 0.0139], ["C", 0.8326, 0.0019, 0.0133], ["C", 0.6628, 0.1625, 0.0124], ["C", 0.8319, 0.5007, 0.0132], ["C", 0.9995, 0.8342, 0.0135], ["C", 0.0, 0.3337, 0.0134], ["Si", 0.1649, 0.6663, 0.0538], ["Si", 0.3338, 0.9999, 0.0531], ["Si", 0.1666, 0.167, 0.0533], ["Si", 0.3331, 0.4995, 0.0544], ["Si", 0.5003, 0.8334, 0.0541], ["Si", 0.5007, 0.3335, 0.0534], ["Si", 0.6665, 0.6663, 0.0539], ["Si", 0.8333, 0.0008, 0.0536], ["Si", 0.6655, 0.1654, 0.053], ["Si", 0.833, 0.5002, 0.0533], ["Si", 0.9999, 0.8331, 0.0537], ["Si", 0.9999, 0.3332, 0.0534], ["C", 0.1667, 0.5, 0.067], ["C", 0.3333, 0.8333, 0.067], ["C", 0.1667, 1.0, 0.067], ["C", 0.3333, 0.3333, 0.067], ["C", 0.5, 0.6667, 0.067], ["C", 0.5, 0.1667, 0.067], ["C", 0.6667, 0.5, 0.067], ["C", 0.8333, 0.8333, 0.067], ["C", 0.6667, 1.0, 0.067], ["C", 0.8333, 0.3333, 0.067], ["C", 0.0, 0.6667, 0.067], ["C", 0.0, 0.1667, 0.067], ["Si", 0.1667, 0.5, 0.1073], ["Si", 0.3333, 0.8333, 0.1073], ["Si", 0.1667, 1.0, 0.1073], ["Si", 0.3333, 0.3333, 0.1073], ["Si", 0.5, 0.6667, 0.1073], ["Si", 0.5, 0.1667, 0.1073], ["Si", 0.6667, 0.5, 0.1073], ["Si", 0.8333, 0.8333, 0.1073], ["Si", 0.6667, 1.0, 0.1073], ["Si", 0.8333, 0.3333, 0.1073], ["Si", 0.0, 0.6667, 0.1073], ["Si", 0.0, 0.1667, 0.1073], ["C", 0.1667, 0.6667, 0.1207], ["C", 0.3333, 0.0, 0.1207], ["C", 0.1667, 0.1667, 0.1207], ["C", 0.3333, 0.5, 0.1207], ["C", 0.5, 0.8333, 0.1207], ["C", 0.5, 0.3333, 0.1207], ["C", 0.6667, 0.6667, 0.1207], ["C", 0.8333, 0.0, 0.1207], ["C", 0.6667, 0.1667, 0.1207], ["C", 0.8333, 0.5, 0.1207], ["C", 0.0, 0.8333, 0.1207], ["C", 0.0, 0.3333, 0.1207], ["Si", 0.1667, 0.6667, 0.161], ["Si", 0.3333, 0.0, 0.161], ["Si", 0.1667, 0.1667, 0.161], ["Si", 0.3333, 0.5, 0.161], ["Si", 0.5, 0.8333, 0.161], ["Si", 0.5, 0.3333, 0.161], ["Si", 0.6667, 0.6667, 0.161], ["Si", 0.8333, 0.0, 0.161], ["Si", 0.6667, 0.1667, 0.161], ["Si", 0.8333, 0.5, 0.161], ["Si", 0.0, 0.8333, 0.161], ["Si", 0.0, 0.3333, 0.161], ["C", 1.0, 0.5, 0.1743], ["C", 0.1667, 0.8333, 0.1743], ["C", 0.0, 0.0, 0.1743], ["C", 0.1667, 0.3333, 0.1743], ["C", 0.3333, 0.6667, 0.1743], ["C", 0.3333, 0.1667, 0.1743], ["C", 0.5, 0.5, 0.1743], ["C", 0.6667, 0.8333, 0.1743], ["C", 0.5, 1.0, 0.1743], ["C", 0.6667, 0.3333, 0.1743], ["C", 0.8333, 0.6667, 0.1743], ["C", 0.8333, 0.1667, 0.1743], ["Si", 1.0, 0.5, 0.2146], ["Si", 0.1667, 0.8333, 0.2146], ["Si", 0.0, 0.0, 0.2146], ["Si", 0.1667, 0.3333, 0.2146], ["Si", 0.3333, 0.6667, 0.2146], ["Si", 0.3333, 0.1667, 0.2146], ["Si", 0.5, 0.5, 0.2146], ["Si", 0.6667, 0.8333, 0.2146], ["Si", 0.5, 1.0, 0.2146], ["Si", 0.6667, 0.3333, 0.2146], ["Si", 0.8333, 0.6667, 0.2146], ["Si", 0.8333, 0.1667, 0.2146], ["C", 0.1667, 0.6667, 0.228], ["C", 0.3333, 0.0, 0.228], ["C", 0.1667, 0.1667, 0.228], ["C", 0.3333, 0.5, 0.228], ["C", 0.5, 0.8333, 0.228], ["C", 0.5, 0.3333, 0.228], ["C", 0.6667, 0.6667, 0.228], ["C", 0.8333, 0.0, 0.228], ["C", 0.6667, 0.1667, 0.228], ["C", 0.8333, 0.5, 0.228], ["C", 0.0, 0.8333, 0.228], ["C", 0.0, 0.3333, 0.228], ["H", 0.1667, 0.6667, 0.2509], ["H", 0.3333, 0.0, 0.2509], ["H", 0.1667, 0.1667, 0.2509], ["H", 0.3333, 0.5, 0.2509], ["H", 0.5, 0.8333, 0.2509], ["H", 0.5, 0.3333, 0.2509], ["H", 0.6667, 0.6667, 0.2509], ["H", 0.8333, 0.0, 0.2509], ["H", 0.6667, 0.1667, 0.2509], ["H", 0.8333, 0.5, 0.2509], ["H", 0.0, 0.8333, 0.2509], ["H", 0.0, 0.3333, 0.2509], ["O", 0.725, 0.692, 0.7646], ["Ge", 0.4645, 0.4076, 0.6561], ["O", 0.7838, 0.8204, 0.6576], ["Ge", 0.6913, 0.6425, 0.8536], ["O", 0.796, 0.531, 0.7324], ["O", 0.6933, 0.0091, 0.6727], ["O", 0.114, 0.875, 0.7993], ["O", 0.5625, 0.2618, 0.8514], ["O", 0.2045, 0.992, 0.6597], ["O", 0.4903, 0.2558, 0.91], ["O", 0.9808, 0.4857, 0.6172], ["O", 0.2853, 0.182, 0.8662], ["O", 0.2677, 0.8348, 0.7516], ["O", 0.7147, 0.8089, 0.8644], ["Ge", 0.8906, 0.3043, 0.6923], ["O", 0.5042, 0.492, 0.8647], ["O", 0.0052, 0.5906, 0.7762], ["Si", 0.3269, 0.7023, 0.6513], ["O", 0.6565, 0.8688, 0.6163], ["Ge", 0.8679, 0.4569, 0.7549], ["O", 0.6717, 0.8341, 0.9658], ["O", 0.3067, 0.0439, 0.7153], ["O", 0.0972, 0.6848, 0.8564], ["O", 0.9884, 0.2549, 0.7824], ["O", 0.9694, 0.1007, 0.8745], ["Si", 0.6244, 0.1501, 0.7761], ["Ge", 0.8825, 0.9176, 0.8821], ["O", 0.1804, 0.0958, 0.7663], ["O", 0.0245, 0.7258, 0.9094], ["Si", 0.3854, 0.9802, 0.7344], ["O", 0.8321, 0.2032, 0.6195], ["O", 0.835, 0.1842, 0.9645], ["Ge", 0.6455, 0.8555, 0.6524], ["O", 0.4913, 0.5038, 0.966], ["O", 0.4783, 0.7195, 0.6643], ["O", 0.6382, 0.5021, 0.6711], ["Si", 0.9874, 0.7131, 0.8758], ["O", 0.4289, 0.6516, 0.9236], ["O", 0.002, 0.8683, 0.8663], ["Ge", 0.7812, 0.6776, 0.6751], ["O", 0.8384, 0.3436, 0.9112], ["O", 0.4908, 0.4743, 0.6209], ["O", 0.3296, 0.6672, 0.6178], ["O", 0.9864, 0.9912, 0.9654], ["O", 0.3612, 0.6731, 0.8643], ["O", 0.5135, 0.111, 0.6671], ["Si", 0.3521, 0.6289, 0.7945], ["Ge", 0.1024, 0.1178, 0.7351], ["Ge", 0.3436, 0.5107, 0.8528], ["O", 0.7249, 0.1977, 0.7083], ["O", 0.1674, 0.8411, 0.617], ["Ge", 0.4653, 0.2996, 0.8762], ["O", 0.4808, 0.1041, 0.7579], ["O", 0.9908, 0.8041, 0.7438], ["O", 0.9728, 0.3999, 0.7326], ["O", 0.1879, 0.362, 0.9652], ["O", 0.1779, 0.5634, 0.6634], ["O", 0.1968, 0.0268, 0.918], ["Ge", 0.1293, 0.1812, 0.8546], ["O", 0.1768, 0.3629, 0.8598], ["Si", 0.8342, 0.3509, 0.6305], ["O", 0.4876, 0.9533, 0.9633], ["Si", 0.8186, 0.694, 0.7377], ["Ge", 0.1654, 0.3973, 0.6553], ["O", 0.7005, 0.066, 0.763], ["Si", 0.259, 0.0976, 0.6869], ["O", 0.3123, 0.352, 0.9191], ["O", 0.8001, 0.9237, 0.7971], ["O", 0.317, 0.8318, 0.9173], ["O", 0.1505, 0.3279, 0.6211], ["O", 0.6808, 0.333, 0.9646], ["O", 0.3916, 0.251, 0.6776], ["Ge", 0.3456, 0.4895, 0.9458], ["Ge", 0.2777, 0.7594, 0.8465], ["O", 0.9847, 0.4884, 0.965], ["Si", 0.1827, 0.0517, 0.7991], ["Ge", 0.3693, 0.0081, 0.6407], ["Ge", 0.8294, 0.8405, 0.9522], ["O", 0.7611, 0.7294, 0.7096], ["O", 0.2446, 0.544, 0.768], ["Ge", 0.8567, 0.0704, 0.7734], ["O", 0.9652, 0.735, 0.6691], ["O", 0.5201, 0.7341, 0.7856], ["Ge", 0.0176, 0.8351, 0.6363], ["O", 0.9168, 0.0343, 0.7417], ["O", 0.3543, 0.509, 0.8158], ["O", 0.3234, 0.8433, 0.6601], ["O", 0.8448, 0.3805, 0.6647], ["O", 0.1111, 0.0852, 0.6997], ["O", 0.826, 0.8505, 0.9157], ["O", 0.3466, 0.1706, 0.9652], ["Ge", 0.328, 0.2017, 0.9302], ["O", 0.3635, 0.1535, 0.6195], ["O", 0.4911, 0.9513, 0.7143], ["Si", 0.5937, 0.0608, 0.6891], ["Ge", 0.1012, 0.778, 0.768], ["O", 0.8139, 0.596, 0.8677], ["Ge", 0.1047, 0.3798, 0.7563], ["Si", 0.6796, 0.7531, 0.7913], ["O", 0.865, 0.6843, 0.618], ["Ge", 0.4634, 0.1024, 0.8314], ["O", 0.4855, 0.9863, 0.6167], ["O", 0.0264, 0.277, 0.6799], ["O", 0.287, 0.7207, 0.8103], ["O", 0.3487, 0.1304, 0.8095], ["O", 0.0073, 0.981, 0.62], ["O", 0.3751, 0.9456, 0.8523], ["Ge", 0.1746, 0.8581, 0.9286], ["O", 0.3308, 0.4405, 0.6694], ["O", 0.1823, 0.3087, 0.7348], ["O", 0.675, 0.6474, 0.8171], ["O", 0.7362, 0.3247, 0.7758], ["Ge", 0.413, 0.7909, 0.9426], ["O", 0.8296, 0.6861, 0.965], ["O", 0.6894, 0.3448, 0.618], ["O", 0.319, 0.6511, 0.9682], ["Ge", 0.8346, 0.3373, 0.9463], ["O", 0.1564, 0.8264, 0.9648], ["O", 0.0967, 0.1065, 0.8201], ["O", 0.5903, 0.0987, 0.8091]]}, "definitions": "The barrier for holes is the channel's valence edge less the insulator's, and that for electrons is the insulator's conduction edge less the channel's. By our own rule, the glass's valence edge passes over one filled level for every 20 anions, which in oxides usually puts it 0.2 to 0.7 eV under the highest, and with nitrogen can put it further. Its conduction edge passes over up to as many empty levels that are spread over fewer than ten atoms.", "run_times": ["r²SCAN and HSE06 on the channel's crystal (8 atoms): 8 s on 16 vCPUs (Intel Xeon).", "melt, quench and vibrations of the glass with PET-MAD, 6 runs (111 atoms): 1,515 to 1,641 s each on 4 vCPUs (AMD EPYC).", "r²SCAN relaxation of the glass in the DFT code, 6 runs (111 atoms): 100 to 684 s each on 16 vCPUs (AMD EPYC).", "levels of the glass in the DFT code, once with HSE06 and twice with dielectric-dependent PBE0, 6 runs (111 atoms): 326 to 715 s each on 16 vCPUs (AMD EPYC, Intel Xeon).", "melt and quench of the insulator on the channel with PET-MAD, 10 runs (288 atoms): 1,111 to 2,542 s each on 16 vCPUs (AMD EPYC).", "r²SCAN relaxation of the stack in the DFT code, 10 runs (384 atoms): 179 to 761 s each on 16 vCPUs (AMD EPYC, Intel Xeon)."]}